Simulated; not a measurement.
{"formula": "LaCuSe2", "space_group": "P2_1/c", "property": "Seebeck coefficient against doping and temperature", "of": {"carriers": "holes"}, "method": {"name": "Boltzmann equation at a constant relaxation time, on HSE06's bands with spin–orbit coupling, as our own script fitted them to its levels and r²SCAN's", "program": "The DFT code and BoltzTraP2 26.3.1", "known_error": "In our only tests with gaps over 1 eV in r²SCAN, on three oxides and TiCoSb, whose gaps reach 2.2 eV, it fell short of all 14 measured coefficients, typically by a third."}, "notes": ["BoltzTraP2 interpolated the bands from 192 k-points that symmetry leaves distinct, and misses further points near the edges by about 1 meV.", "Each mass is that of one parabolic band with as many holes and the same conductivity or Seebeck coefficient.", "The values without an axis are for grains of all orientations side by side. In so low a symmetry the axes are the conductivity's principal ones, which are found anew at each doping and temperature.", "While one sign of carrier conducts, the coefficient depends on how the relaxation time changes with energy, and not on its length. The second set of values has scattering in proportion to the density of states, which in doped crystals missed measurements by more, nearly always falling short, and sometimes had the wrong sign.", "Doping only moves the Fermi level in the static crystal's bands, which is crude at 10²¹ per cm³. Phonon drag and polarons are left out, and whether the crystal can be so doped or so heated isn't calculated.", "The remaining notes are on the crystal's structure and ground state.", "r²SCAN puts Cu's and Ag's filled d levels too high, so such a compound's gap is typically 0.6 to 1.1 eV too narrow, and can close."], "caution": "Some of these results are doubtful; see the notes after them.", "structure": {"cell": {"a": 6.853, "b": 7.596, "c": 7.24, "beta": 97.26}, "sites": [["La", "4e", 0.191, 0.0503, 0.2999], ["Cu", "4e", 0.4314, 0.6571, 0.452], ["Se", "4e", 0.0901, 0.7249, 0.4985], ["Se", "4e", 0.4088, 0.1144, 0.7229]], "relaxed_in": "r²SCAN", "starting_structure": "a measured one from the Crystallography Open Database"}, "values": {"net_doping_per_cm3": [1e+18, 1e+19, 1e+20, 1e+21], "seebeck_coefficient_microvolt_per_K": {"300 K": [394, 207, 74, 38], "600 K": [506, 312, 150, 70], "900 K": [587, 391, 215, 98]}, "seebeck_coefficient_with_scattering_by_density_of_states_microvolt_per_K": {"300 K": [327, 145, 25, -2], "600 K": [425, 232, 67, 1], "900 K": [489, 293, 113, 8]}, "seebeck_coefficient_by_axis_microvolt_per_K": {"best conducting": {"300 K": [392, 204, 65, 37], "600 K": [492, 298, 130, 66], "900 K": [565, 369, 191, 92]}, "second": {"300 K": [407, 220, 88, 49], "600 K": [526, 332, 166, 89], "900 K": [603, 407, 225, 118]}, "third": {"300 K": [390, 205, 86, 28], "600 K": [528, 336, 187, 54], "900 K": [630, 435, 260, 81]}}, "conductivity_over_relaxation_time_1e18_per_ohm_m_s": {"300 K": [0.065, 0.62, 4.7, 28], "600 K": [0.051, 0.5, 4.2, 26], "900 K": [0.041, 0.4, 3.6, 24]}, "conductivity_over_relaxation_time_by_axis_1e18_per_ohm_m_s": {"best conducting": {"300 K": [0.13, 1.2, 8.6, 35], "600 K": [0.093, 0.91, 7.1, 34], "900 K": [0.069, 0.67, 5.7, 31]}, "second": {"300 K": [0.037, 0.36, 3.3, 27], "600 K": [0.033, 0.33, 3.1, 25], "900 K": [0.029, 0.29, 2.7, 23]}, "third": {"300 K": [0.032, 0.3, 2.3, 22], "600 K": [0.026, 0.26, 2.4, 20], "900 K": [0.024, 0.24, 2.4, 18]}}, "undoped_seebeck_coefficient_microvolt_per_K": {"900 K": -42}, "undoped_seebeck_coefficient_with_scattering_by_density_of_states_microvolt_per_K": {"900 K": -93}, "undoped_seebeck_coefficient_by_axis_microvolt_per_K": {"best conducting": {"900 K": 167}, "second": {"900 K": -501}, "third": {"900 K": 274}}, "undoped_conductivity_over_relaxation_time_1e18_per_ohm_m_s": {"900 K": 0.00013}, "undoped_conductivity_over_relaxation_time_by_axis_1e18_per_ohm_m_s": {"best conducting": {"900 K": 0.00018}, "second": {"900 K": 0.00013}, "third": {"900 K": 6.9e-05}}, "undoped_carriers_of_each_sign_per_cm3": {"900 K": 1500000000000000.0}, "fermi_level_below_the_valence_band_top_eV": {"300 K": [-0.05, 0.01, 0.13, 0.38], "600 K": [-0.17, -0.05, 0.11, 0.37], "900 K": [-0.33, -0.15, 0.05, 0.34]}, "conductivity_mass_in_electron_masses": {"300 K": [0.44, 0.46, 0.6, 1.0], "600 K": [0.55, 0.57, 0.67, 1.1], "900 K": [0.69, 0.7, 0.78, 1.2]}, "seebeck_mass_in_electron_masses": {"300 K": [0.46, 0.47, 0.55, 1.3], "600 K": [0.55, 0.56, 0.66, 1.2], "900 K": [0.69, 0.7, 0.78, 1.2]}, "highest_power_factor_over_relaxation_time_1e10_W_per_m_K2_s": {"300 K": 4.3, "600 K": 14, "900 K": 24}, "doping_at_that_power_factor_per_cm3": {"300 K": 8e+20, "600 K": 7e+20, "900 K": 7e+20}, "seebeck_coefficient_at_that_power_factor_microvolt_per_K": {"300 K": 44, "600 K": 82, "900 K": 115}, "with_a_coefficient_of_at_least_100_microvolt_per_K": {"highest_power_factor_over_relaxation_time_1e10_W_per_m_K2_s": {"300 K": 3.0, "600 K": 12}, "doping_at_that_power_factor_per_cm3": {"300 K": 3e+19, "600 K": 4e+20}, "seebeck_coefficient_at_that_power_factor_microvolt_per_K": {"300 K": 136, "600 K": 100}}, "gap_of_these_bands_eV": 1.66}, "ground_state": {"method": "r²SCAN", "program": "dft", "energy_above_hull_meV_per_atom": 0, "magnetic_order": "none"}, "notes_on_the_results": {"notes": ["The bands are r²SCAN's, corrected by a fit to HSE06's own levels at 48 k-points. Near the edges the fit misses a point that is left out of it by about 10 meV, on average.", "The bands have a gap of 1.66 eV, against a gap of 1.17 eV in r²SCAN with spin–orbit coupling. HSE06 places f bands only roughly, so these results would be unreliable if the narrow f bands of La lay near a band edge, which this calculation doesn't tell.", "Within 0.3 eV of their top, the valence bands have maxima at Γ (one valley) and at Γ (one valley, 0.22 eV lower).", "The undoped values hang on the gap, and the coefficient above all on the assumption that electrons and holes have the same relaxation time. At 900 K they hold only for a perfect crystal, since a real one's defects can outnumber so few carriers. At 900 K the coefficient can be tens of μV/K off, since the sums count no state over 18 kT from the Fermi level. At 300 and 600 K the gap is too wide for the sums to give them.", "The highest power factor is sought among the dopings of 10¹⁷ to 10²¹ per cm³ that give the coefficient the carriers' own sign, and leave the Fermi level within 0.5 eV of the gap. At 300 and 600 K its coefficient is under 100 μV/K in size, so the carriers' own conduction of heat would leave a poor thermoelectric."]}, "run_times": {"this_property": ["r²SCAN+SOC single point with band energies, 8 runs (16 atoms, 36 k-points): from 26 s (bands at 6 k-points) to 69 s (bands at 54 k-points) on 16 vCPUs (AMD EPYC), summing to 5.8 min.", "Gaussian-process model of a hybrid's correction to the bands, 4 runs: 1 to 2 s each on 4 vCPUs (AMD EPYC), summing to 7 s.", "HSE06+SOC single point with band energies, 7 runs (16 atoms, 12 k-points, bands at 6 k-points, light settings): 99 s to 2.0 min each on 32 vCPUs (AMD EPYC), summing to 13 min.", "BoltzTraP2, band interpolation and Boltzmann transport (16 atoms, 10 bands, 192 irreducible k-points): 3 s on 4 vCPUs (AMD EPYC).", "BoltzTraP2, band interpolation and search for valleys (16 atoms, 10 bands, 192 irreducible k-points): 2 s on 4 vCPUs (AMD EPYC).", "Together these used 8.3 vCPU-hours."]}}